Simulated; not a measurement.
{"material": "amorphous Si₉₄Zr₆ oxide", "nominal_atomic_percent": {"O": 66.67, "Si": 31.33, "Zr": 2.0}, "how_its_cells_were_made": "The learned potential PET-MAD-S 1.6 cooled 6 melts of about 99 atoms (starting temperature 4200 to 4500 K) at 92 to 99 K/ps, with its pressure corrected to DFT's, to 45% of their starting temperature, and then to 300 K in a few ps. VASP, in r²SCAN+rVV10 without spin, then relaxed each glass's atoms and volume at 0 K. Springs kept the hot anions from pairing. So fast a quench leaves more disorder than a real glass has, and the composition may really crystallise or unmix.", "cell": "Number 2 of 6. One cell's values scatter about the glass's.", "atoms_in_the_cell": {"O": 66, "Si": 31, "Zr": 2}, "structure": {"method": "A learned potential's quench, last relaxed in r²SCAN+rVV10 by our DFT code.", "cubic_cell_side_angstrom": 11.384, "positions_angstrom": {"O": [[3.06, 10.12, 4.58], [0.37, 10.55, 1.02], [7.28, 2.44, 8.03], [9.34, 5.51, 2.76], [2.29, 7.05, 9.01], [4.79, 2.72, 8.96], [9.0, 9.15, 1.01], [1.4, 3.96, 3.77], [10.36, 10.97, 10.28], [2.62, 2.63, 10.41], [5.07, 8.96, 3.03], [2.38, 5.42, 1.88], [7.93, 10.14, 10.07], [8.66, 8.69, 6.45], [5.82, 6.38, 3.2], [4.75, 11.24, 0.2], [11.38, 2.53, 10.19], [1.44, 7.18, 0.14], [0.36, 0.76, 6.97], [4.86, 6.15, 8.79], [0.65, 4.71, 11.37], [3.75, 5.01, 4.11], [5.55, 2.24, 4.12], [9.4, 4.13, 10.97], [1.01, 1.71, 1.11], [2.87, 9.16, 2.06], [3.25, 5.46, 10.83], [9.37, 11.22, 7.87], [3.15, 7.57, 4.31], [1.47, 0.32, 10.33], [3.46, 8.68, 10.63], [8.47, 6.51, 5.02], [7.7, 3.06, 5.48], [8.86, 4.51, 7.27], [10.92, 5.5, 4.87], [2.88, 4.47, 8.47], [8.6, 6.01, 9.37], [1.25, 0.15, 3.3], [6.15, 4.52, 7.03], [10.91, 4.83, 8.94], [3.81, 0.66, 3.09], [9.92, 0.24, 5.25], [10.15, 7.84, 3.39], [9.76, 8.84, 8.87], [8.87, 10.12, 3.45], [7.32, 3.64, 2.91], [7.29, 11.22, 0.95], [4.45, 6.39, 6.25], [2.39, 1.27, 5.33], [10.26, 6.84, 7.37], [6.36, 8.84, 0.42], [7.96, 1.18, 3.73], [0.74, 3.29, 6.15], [3.6, 3.13, 2.39], [5.67, 1.84, 1.54], [0.92, 9.19, 10.05], [7.65, 7.91, 2.72], [1.92, 5.68, 5.77], [10.29, 0.79, 2.6], [11.02, 9.56, 6.68], [7.46, 5.76, 0.41], [6.86, 6.96, 7.2], [6.5, 8.29, 5.03], [2.46, 2.04, 7.8], [6.88, 4.05, 9.99], [6.56, 1.48, 10.43]], "Si": [[0.44, 10.54, 10.78], [9.66, 5.57, 8.21], [3.34, 5.82, 9.24], [9.04, 8.77, 2.61], [10.92, 4.07, 10.38], [1.29, 1.83, 10.88], [0.38, 0.47, 1.99], [3.43, 8.94, 3.53], [4.66, 1.99, 2.79], [2.62, 0.24, 4.12], [8.08, 4.99, 10.53], [6.21, 7.9, 3.51], [9.81, 6.34, 4.04], [7.15, 2.53, 4.06], [1.46, 1.86, 6.54], [6.36, 2.66, 9.35], [10.01, 8.44, 7.33], [9.28, 0.27, 3.76], [3.2, 2.94, 8.91], [10.51, 11.15, 6.67], [9.3, 10.34, 9.25], [1.91, 5.65, 0.37], [2.02, 8.05, 10.29], [7.52, 3.64, 6.96], [7.67, 9.78, 0.26], [7.64, 7.59, 5.94], [3.33, 6.19, 5.13], [0.86, 4.59, 5.17], [6.07, 0.77, 0.41], [2.78, 4.35, 3.01], [5.57, 5.99, 7.34]], "Zr": [[7.43, 5.48, 2.33], [4.46, 9.39, 0.75]]}}, "density": {"method": "The volume that VASP's r²SCAN+rVV10 gave after the learned potential's quench.", "known_error": "It was 4% from the measured density (root mean square) in 45 oxide glasses and dense films.", "g_per_cm3": 2.37}, "thermal_conductivity": {"method": "Calculated by the harmonic theory of Allen and Feldman, in r²SCAN+rVV10 without spin, by our plane-wave PAW DFT code. That relaxed the cell's atoms again at its volume, to 0.003 eV/Å, and found its force constants by perturbation theory, at 500 eV and Γ. They were interpolated to 4×4×4 wavevectors, with the long-ranged forces of the Born charges. A mode's diffusivity sums its couplings to the others by the heat flux, and we gave that sum's delta function a Gaussian's standard deviation of 1.5 meV, which is four spacings of the lower half of the modes. The modes have Bose–Einstein statistics, and the structure is frozen at every temperature. Anharmonicity, the long free paths of sound waves, any electrons' heat and a film's interfaces are left out.", "known_error": "It usually reads low, and it failed its check on films. For about 55 bulk oxide glasses at room temperature, it gave a median 0.8 of the measured value, and 0.65 to 1.1 for eight in ten. About a quarter of those were measured as diffusivities, which we multiplied by our own heat capacities. For 19 oxide and nitride films the median was 0.8 too, but that range was 0.5 to 1.6, and it predicted the changes between one laboratory's films no better than assuming none. In–Zn and In–Ga–Zn oxides read 0.45 to 0.75, and no oxide of Hf or Zr could be checked. Other temperatures are nearly unchecked, and the cold values can be much lower still, as Si₃N₄'s was at 100 K.", "at_300_k_w_per_m_k": 0.907, "along_x_y_and_z_at_300_k_w_per_m_k": [0.914, 0.899, 0.909], "by_temperature_w_per_m_k": {"100 K": 0.465, "150 K": 0.637, "200 K": 0.756, "250 K": 0.842, "300 K": 0.907, "400 K": 0.998, "500 K": 1.06, "600 K": 1.09}}, "dielectric_response": {"method": "Perturbation theory in r²SCAN+rVV10 by our DFT code, on a shifted 2×2×2 mesh, with the ions' part from the harmonic modes at Γ. One soft mode can dominate that part in a cell.", "known_error": "These weren't themselves checked against measurements. In 356 oxide cells both constants were a median 2% above those of a method in VASP, whose static constant erred by about 25% against measured oxides. That one was 1.6 to 1.8 times too high for five of nine films with much La or Zr, and only 0.4 to 0.6 of the four highest measured constants, those of Nb₂O₅, SrTa₂O₆, LaLuO₃ and a bismuth borate.", "electronic_dielectric_constant": 2.23, "static_dielectric_constant": 4.02, "mean_born_charges_e": {"O": -1.63, "Si": 3.23, "Zr": 3.86}}, "run_times": ["r²SCAN+rVV10 relaxation, perturbation theory with a field and Allen–Feldman sums in our DFT code (99 atoms): 440 s on 16 vCPUs (AMD EPYC)."]}